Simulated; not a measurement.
{"formula": "Ti6PdBi2", "space_group": "P-62m", "property": "relaxed structure and formation energy", "method": {"name": "r²SCAN", "program": "dft", "known_error": "On compounds other than oxides and halides in our tests, it missed measured formation enthalpies by 0.06 eV per atom and volumes by 1.6% on average. Its competing phases and elements may have used any of our builds. Put on one zero, their energies agreed within 0.13 meV per atom in nine of ten, but about one magnetic run in fifty ended in another state."}, "notes": ["A learned potential took the relaxation's first steps, and DFT finished it. No distortion of lower symmetry was looked for, except any that an order of spins or orbitals brings, so the crystal may be unstable against one.", "The values with spin–orbit coupling rest on a further run, with no atom moved and the spins started along c. All the others leave it out. In our tests on four compounds of Pb, formation energies lay 0.12 eV per atom below measured enthalpies on average without the coupling, and 0.03 below with it.", "The hull is built from a list of measured and predicted phases of these elements, in the same method. Most of those were relaxed by a learned potential and then loosely by DFT, which in a few left the potential's cell as it was.", "In our tests the cohesive energies of 22 transition metals missed by 0.4 eV per atom on average, and a compound carries its elements' errors in proportion.", "Without spin–orbit coupling, which lowers free atoms of Tl, Pb, Bi and Po, the cohesive energy is too high.", "The states at the Fermi level are averaged over about 0.1 eV.", "A label such as Ti1 counts that element's sites, in the structure's order.", "The formation energy is relative to ω-Ti (lower in r²SCAN than its usual form), fcc Pd (ferromagnetic in r²SCAN, unlike the real metal; the moments lower that metal by about 10 meV per Pd atom) and rhombohedral Bi.", "Our list of phases has no other structure of this formula, so none was compared."], "caution": "Some of these results are doubtful; see the notes after them.", "values": {"formation_energy_eV_per_atom": -0.234, "energy_above_hull_meV_per_atom": 82, "cohesive_energy_eV_per_atom": 4.32, "band_gap_eV": 0.0, "states_at_fermi_level_per_eV_per_atom": 0.66, "unenhanced_sommerfeld_coefficient_mJ_per_K2_per_mol_of_atoms": 1.55, "density_g_per_cm3": 7.88, "volume_Å3_per_atom": 19.0, "magnetic_order": "antiferromagnetic", "kind_of_order_is_decided_in_this_method": true, "net_moment_μB_per_formula_unit": 0.0, "formation_energy_with_spin_orbit_eV_per_atom": -0.212, "band_gap_with_spin_orbit_eV": 0.0, "states_at_fermi_level_with_spin_orbit_per_eV_per_atom": 0.65, "dimensions_of_bonding": 3, "is_polar": false, "nearest_neighbours_Å": {"Ti–Pd": 2.55, "Ti–Bi": 2.87}, "neighbours": {"Ti1": "4 Bi at 2.91 Å, 1 Pd at 2.91 Å and 6 Ti (4 at 3.11 and 2 at 3.24 Å)", "Ti2": "2 Pd at 2.55 Å (88° apart), 2 Bi at 2.87 Å and 8 Ti (4 at 3.11, 2 at 3.16 and 2 at 3.24 Å)", "Pd": "9 Ti (6 at 2.55 and 3 at 2.91 Å)", "Bi": "9 Ti (3 at 2.87 and 6 at 2.91 Å)"}, "shortest_distances_of_other_pairs_Å": {"Pd–Pd": 3.55, "Bi–Bi": 3.55}, "lowest_mixture_of_other_formulas": [{"formula": "Ti2Bi", "space_group": "I4/mmm", "share_of_atoms": 0.667, "formation_energy_eV_per_atom": -0.248, "structure_is_from": "the Materials Project"}, {"formula": "Ti2Pd", "space_group": "I4/mmm", "share_of_atoms": 0.333, "formation_energy_eV_per_atom": -0.453, "structure_is_from": "the Materials Project"}], "energy_above_that_mixture_meV_per_atom": 82}, "structure": {"cell": {"a": 7.453, "c": 3.554}, "sites": [["Ti", "3f", 0.3906, 0, 0], ["Ti", "3g", 0.7549, 0, 0.5], ["Pd", "1a", 0, 0, 0], ["Bi", "2d", "1/3", "2/3", 0.5]], "relaxed_in": "r²SCAN", "before_relaxation": {"source": "a calculated one from the Open Quantum Materials Database", "space_group": "P-62m", "cell": {"a": 7.481, "c": 3.515}, "sites": [["Ti", "3f", 0.389, 0, 0], ["Ti", "3g", 0.7537, 0, 0.5], ["Pd", "1a", 0, 0, 0], ["Bi", "2d", "1/3", "2/3", 0.5]]}}, "notes_on_the_results": {"notes": ["Only some starts reach its moments, and DFT often gives such a metal moments that the real one lacks, so this one's may not be real.", "In its magnetic order, a distortion strains the crystal by up to 0.6% and shifts atoms by up to 0.02 Å, which is averaged out in the structure that is given."]}, "run_times": {"relaxation_and_ground_state": ["The learned potential PET-MAD, first guess at the structure, which DFT may not use (9 atoms): 11 s on 4 vCPUs (Intel Xeon).", "r²SCAN single point, 20 runs (9 atoms): from 9 s (297 k-points, light settings) to 64 s (297 k-points, spin-polarised, light settings) on 4 vCPUs (AMD EPYC), summing to 9.9 min.", "r²SCAN single point, 4 runs (18 atoms, spin-polarised): from 32 s (162 k-points, light settings) to 2.0 min (512 k-points) on 16 vCPUs (AMD EPYC), summing to 5.0 min.", "r²SCAN relaxation (9 atoms, 275 k-points, 6 steps): 27 s on 4 vCPUs (AMD EPYC).", "r²SCAN relaxation, 3 runs (spin-polarised, 6 steps): from 17 s (9 atoms, 275 k-points) to 83 s (18 atoms, 135 k-points) on 16 vCPUs (AMD EPYC), summing to 1.9 min.", "r²SCAN single point with band energies (18 atoms, 512 k-points, bands at 115 k-points, spin-polarised): 2.7 min on 16 vCPUs (AMD EPYC).", "r²SCAN single point with density of states (18 atoms, 4×4×4 k-mesh, 8×8×8 k-mesh for the density of states, spin-polarised): 51 s on 16 vCPUs (AMD EPYC).", "r²SCAN+SOC single point with density of states (18 atoms, 4×4×4 k-mesh, 8×8×8 k-mesh for the density of states): 2.1 min on 16 vCPUs (AMD EPYC).", "Together these used 4.1 vCPU-hours."]}}